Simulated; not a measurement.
{"formula": "W2Ru3Ga", "space_group": "P4/mmm", "property": "relaxed structure and formation energy", "method": {"name": "r²SCAN", "program": "dft", "known_error": "On alloys and other crystals with few anions or none in our tests, it missed measured formation enthalpies by 0.05 eV per atom and volumes by 1.5% on average. Its competing phases and elements may have used any of our builds. Put on one zero, their energies agreed within 0.13 meV per atom in nine of ten, but about one magnetic run in fifty ended in another state."}, "notes": ["A learned potential took the relaxation's first steps, and DFT finished it. No distortion of lower symmetry was looked for, except any that an order of spins or orbitals brings, so the crystal may be unstable against one.", "The values with spin–orbit coupling rest on a further run, with no atom moved. All the others leave it out.", "The hull is built from a list of measured and predicted phases of these elements, in the same method. Most of those were relaxed by a learned potential and then loosely by DFT, which in a few left the potential's cell as it was.", "In our tests the cohesive energies of 22 transition metals missed by 0.4 eV per atom on average, and a compound carries its elements' errors in proportion.", "The states at the Fermi level are averaged over about 0.1 eV.", "A label such as Ru1 counts that element's sites, in the structure's order.", "The formation energy is relative to bcc W, hcp Ru and α-Ga.", "Our list of phases has no other structure of this formula, so none was compared."], "values": {"formation_energy_eV_per_atom": -0.094, "energy_above_hull_meV_per_atom": 74, "cohesive_energy_eV_per_atom": 6.37, "band_gap_eV": 0.0, "states_at_fermi_level_per_eV_per_atom": 0.73, "unenhanced_sommerfeld_coefficient_mJ_per_K2_per_mol_of_atoms": 1.73, "density_g_per_cm3": 14.32, "volume_Å3_per_atom": 14.31, "magnetic_order": "none", "formation_energy_with_spin_orbit_eV_per_atom": -0.087, "band_gap_with_spin_orbit_eV": 0.0, "states_at_fermi_level_with_spin_orbit_per_eV_per_atom": 0.76, "dimensions_of_bonding": 3, "is_polar": false, "nearest_neighbours_Å": {"Ru–Ga": 2.6, "W–Ru": 2.67}, "neighbours": {"W": "8 Ru (4 at 2.67 and 4 at 2.74 Å) and 4 W at 2.89 Å", "Ru1": "8 W at 2.74 Å and 4 Ru at 2.89 Å [cuboctahedron]", "Ru2": "4 Ga at 2.60 Å, 4 W at 2.67 Å and 5 Ru (4 at 2.89 and 1 at 3.21 Å)", "Ga": "8 Ru at 2.60 Å and 4 Ga at 2.89 Å"}, "shortest_distances_of_other_pairs_Å": {"W–Ga": 3.32}, "lowest_mixture_of_other_formulas": [{"formula": "WRu4Ga3", "space_group": "R-3m", "share_of_atoms": 0.444, "formation_energy_eV_per_atom": -0.337, "structure_is_from": "Alexandria"}, {"formula": "WRu3", "space_group": "P6_3/mmc", "share_of_atoms": 0.37, "formation_energy_eV_per_atom": -0.051, "structure_is_from": "the Materials Project"}, {"formula": "W", "share_of_atoms": 0.185}], "energy_above_that_mixture_meV_per_atom": 74}, "structure": {"cell": {"a": 2.89, "c": 10.28}, "sites": [["W", "2g", 0, 0, 0.1772], ["Ru", "1c", 0.5, 0.5, 0], ["Ru", "2h", 0.5, 0.5, 0.344], ["Ga", "1b", 0, 0, 0.5]], "relaxed_in": "r²SCAN", "before_relaxation": {"source": "a calculated one from the Alexandria database", "space_group": "P4/mmm", "cell": {"a": 2.901, "c": 10.463}, "sites": [["W", "2g", 0, 0, 0.1772], ["Ru", "1c", 0.5, 0.5, 0], ["Ru", "2h", 0.5, 0.5, 0.3439], ["Ga", "1b", 0, 0, 0.5]]}}, "notes_on_the_results": {"notes": ["No lower state came from starting with parallel or opposed spins."]}, "run_times": {"relaxation_and_ground_state": ["The learned potential PET-MAD, first guess at the structure, which DFT may not use (6 atoms): 12 s on 4 vCPUs (AMD EPYC).", "r²SCAN single point, 11 runs: from 7 s (6 atoms, 392 k-points, light settings) to 24 s (12 atoms, 200 k-points, spin-polarised, light settings) on 4 vCPUs (AMD EPYC), summing to 2.4 min.", "r²SCAN relaxation (6 atoms, 486 k-points, 6 steps): 15 s on 4 vCPUs (AMD EPYC).", "r²SCAN relaxation (6 atoms, 972 k-points, 4 steps): 9 s on 16 vCPUs (AMD EPYC).", "r²SCAN single point with band energies (6 atoms, 512 k-points, bands at 241 k-points): 14 s on 4 vCPUs (AMD EPYC).", "r²SCAN single point with density of states (6 atoms, 200 k-points, 1,600-point k-mesh for the density of states): 9 s on 4 vCPUs (AMD EPYC).", "r²SCAN+SOC single point with density of states (6 atoms, 200 k-points, 1,600-point k-mesh for the density of states): 13 s on 16 vCPUs (AMD EPYC).", "Together these used 19 vCPU-minutes."]}}